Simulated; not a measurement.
{"formula": "CrW3(PO4)6", "space_group": "P1", "property": "electric field gradients and quadrupole couplings", "method": {"name": "r²SCAN+U (U = 1 eV on Cr and 3 eV on W)", "program": "dft", "known_error": "In our tests on 74 crystals, none a known magnet or with a U, 83 quadrupole couplings lay typically 10% from the measured ones, but small ones can be far off, and in four salts with nearly degenerate d orbitals Fe's Mössbauer splittings were mostly 1.6 to 3 times too large."}, "notes": ["The gradients are for atoms at rest. Vzz is the tensor's principal value of largest size. A coupling is the size of eQVzz/h, for the isotope's tabulated quadrupole moment Q (Stone, IAEA, INDC(NDS)-0833, 2021). A site's number counts its element's sites in the structure's order.", "Spin–orbit coupling is left out, which can move the gradients at and beside W. In our tests it moved some heavy elements' by next to nothing, and Bi's in Bi₂Se₃ by over half.", "We haven't compared a gradient at W1, W2 and W3 with measurement, so the known error doesn't cover it.", "The gradients are those of the magnetic state, whose order, uneven filling of the orbitals or slight distortion can give a site a gradient or an asymmetry that the structure's symmetry forbids. Where it makes a site's atoms differ, the largest is given. An NQR line leaves out the hyperfine field of that order, which would split it.", "The remaining notes are on the crystal's structure and ground state.", "The gap in r²SCAN+U may be too narrow, but a U on Mo or W can also open a gap in a crystal that is really a metal.", "The magnetic orders were compared without spin–orbit coupling, which is strong on W, and can change which is lowest.", "r²SCAN+U can choose the wrong magnetic order, or give one to a crystal that really has none.", "With a U, an order of the d orbitals can distort a crystal far more than it really does."], "caution": "Some of these results are doubtful; see the notes after them.", "structure": {"cell": {"a": 8.52, "b": 8.533, "c": 8.801, "alpha": 118.65, "beta": 90.06, "gamma": 119.77}, "sites": [["Cr", "1a", 0, 0, 0], ["W", "1a", 0.2103, 0.4232, 0.6429], ["W", "1a", 0.5, 0.9943, 0.4913], ["W", "1a", 0.7097, 0.4153, 0.1318], ["P", "1a", 0.1105, 0.4858, 0.3058], ["P", "1a", 0.3132, 0.2016, 0.8145], ["P", "1a", 0.3817, 0.2027, 0.3092], ["P", "1a", 0.6095, 0.9272, 0.8234], ["P", "1a", 0.8245, 0.9279, 0.3133], ["P", "1a", 0.8854, 0.4957, 0.8136], ["O", "1a", 0.0776, 0.5221, 0.7887], ["O", "1a", 0.1158, 0.3121, 0.1468], ["O", "1a", 0.139, 0.4957, 0.482], ["O", "1a", 0.1559, 0.0403, 0.8404], ["O", "1a", 0.2063, 0.0401, 0.148], ["O", "1a", 0.2618, 0.7043, 0.3382], ["O", "1a", 0.2823, 0.3613, 0.8091], ["O", "1a", 0.3454, 0.3297, 0.486], ["O", "1a", 0.3513, 0.0865, 0.6384], ["O", "1a", 0.4457, 0.0781, 0.3436], ["O", "1a", 0.4509, 0.7095, 0.7894], ["O", "1a", 0.5037, 0.3524, 0.9763], ["O", "1a", 0.5515, 0.3752, 0.2939], ["O", "1a", 0.5572, 0.9273, 0.6521], ["O", "1a", 0.5962, 0.0983, 0.9869], ["O", "1a", 0.6295, 0.8829, 0.3362], ["O", "1a", 0.7349, 0.2897, 0.6324], ["O", "1a", 0.7999, 0.9624, 0.845], ["O", "1a", 0.82, 0.7292, 0.2729], ["O", "1a", 0.8491, 0.9675, 0.1635], ["O", "1a", 0.8594, 0.4508, 0.9636], ["O", "1a", 0.8855, 0.6847, 0.8494], ["O", "1a", 0.9148, 0.4582, 0.2689], ["O", "1a", 0.9809, 0.1212, 0.4985]], "relaxed_in": "r²SCAN+U (U = 1 eV on Cr and 3 eV on W)", "starting_structure": "a calculated one from the Materials Project"}, "values": {"sites": {"Cr": {"Vzz_1e21_V_per_m2": -0.51, "asymmetry": 0.67, "isotope": "53Cr", "quadrupole_coupling_size_MHz": 1.86, "highest_NQR_line_MHz": 0.997}, "W1": {"Vzz_1e21_V_per_m2": 20.9, "asymmetry": 0.54}, "W2": {"Vzz_1e21_V_per_m2": 22.3, "asymmetry": 0.44}, "W3": {"Vzz_1e21_V_per_m2": 13.2, "asymmetry": 0.43}, "P1": {"Vzz_1e21_V_per_m2": -3.38, "asymmetry": 0.74}, "P2": {"Vzz_1e21_V_per_m2": -4.06, "asymmetry": 0.74}, "P3": {"Vzz_1e21_V_per_m2": -3.37, "asymmetry": 0.77}, "P4": {"Vzz_1e21_V_per_m2": 4.01, "asymmetry": 0.83}, "P5": {"Vzz_1e21_V_per_m2": -2.51, "asymmetry": 0.49}, "P6": {"Vzz_1e21_V_per_m2": -3.82, "asymmetry": 0.58}, "O1": {"Vzz_1e21_V_per_m2": 9.7, "asymmetry": 0.08, "Vzz_axis": "towards a neighbouring P", "isotope": "17O", "quadrupole_coupling_size_MHz": 6.0, "highest_NQR_line_MHz": 1.8}, "O2": {"Vzz_1e21_V_per_m2": 9.9, "asymmetry": 0.11, "Vzz_axis": "towards a neighbouring P", "isotope": "17O", "quadrupole_coupling_size_MHz": 6.13, "highest_NQR_line_MHz": 1.83}, "O3": {"Vzz_1e21_V_per_m2": 11.1, "asymmetry": 0.2, "Vzz_axis": "towards a neighbouring P", "isotope": "17O", "quadrupole_coupling_size_MHz": 6.85, "highest_NQR_line_MHz": 2.04}, "O4": {"Vzz_1e21_V_per_m2": 9.98, "asymmetry": 0.14, "Vzz_axis": "towards a neighbouring P", "isotope": "17O", "quadrupole_coupling_size_MHz": 6.18, "highest_NQR_line_MHz": 1.85}, "O5": {"Vzz_1e21_V_per_m2": 9.87, "asymmetry": 0.16, "Vzz_axis": "towards a neighbouring P", "isotope": "17O", "quadrupole_coupling_size_MHz": 6.11, "highest_NQR_line_MHz": 1.82}, "O6": {"Vzz_1e21_V_per_m2": 11.0, "asymmetry": 0.43, "Vzz_axis": "towards a neighbouring P", "isotope": "17O", "quadrupole_coupling_size_MHz": 6.79, "highest_NQR_line_MHz": 1.97}, "O7": {"Vzz_1e21_V_per_m2": 10.6, "asymmetry": 0.32, "Vzz_axis": "at 13° to its shortest bond (to P)", "isotope": "17O", "quadrupole_coupling_size_MHz": 6.56, "highest_NQR_line_MHz": 1.93}, "O8": {"Vzz_1e21_V_per_m2": 10.4, "asymmetry": 0.15, "Vzz_axis": "towards a neighbouring P", "isotope": "17O", "quadrupole_coupling_size_MHz": 6.45, "highest_NQR_line_MHz": 1.93}, "O9": {"Vzz_1e21_V_per_m2": 10.9, "asymmetry": 0.19, "Vzz_axis": "towards a neighbouring P", "isotope": "17O", "quadrupole_coupling_size_MHz": 6.75, "highest_NQR_line_MHz": 2.01}, "O10": {"Vzz_1e21_V_per_m2": 10.1, "asymmetry": 0.12, "Vzz_axis": "towards a neighbouring P", "isotope": "17O", "quadrupole_coupling_size_MHz": 6.25, "highest_NQR_line_MHz": 1.87}, "O11": {"Vzz_1e21_V_per_m2": 10.8, "asymmetry": 0.1, "Vzz_axis": "towards a neighbouring P", "isotope": "17O", "quadrupole_coupling_size_MHz": 6.71, "highest_NQR_line_MHz": 2.01}, "O12": {"Vzz_1e21_V_per_m2": 9.9, "asymmetry": 0.07, "Vzz_axis": "towards a neighbouring P", "isotope": "17O", "quadrupole_coupling_size_MHz": 6.13, "highest_NQR_line_MHz": 1.84}, "O13": {"Vzz_1e21_V_per_m2": 10.7, "asymmetry": 0.11, "Vzz_axis": "towards a neighbouring P", "isotope": "17O", "quadrupole_coupling_size_MHz": 6.62, "highest_NQR_line_MHz": 1.98}, "O14": {"Vzz_1e21_V_per_m2": 10.2, "asymmetry": 0.14, "Vzz_axis": "towards a neighbouring P", "isotope": "17O", "quadrupole_coupling_size_MHz": 6.29, "highest_NQR_line_MHz": 1.88}, "O15": {"Vzz_1e21_V_per_m2": 10.6, "asymmetry": 0.06, "Vzz_axis": "towards a neighbouring P", "isotope": "17O", "quadrupole_coupling_size_MHz": 6.56, "highest_NQR_line_MHz": 1.97}, "O16": {"Vzz_1e21_V_per_m2": 10.3, "asymmetry": 0.13, "Vzz_axis": "towards a neighbouring P", "isotope": "17O", "quadrupole_coupling_size_MHz": 6.39, "highest_NQR_line_MHz": 1.91}, "O17": {"Vzz_1e21_V_per_m2": 10.9, "asymmetry": 0.11, "Vzz_axis": "towards a neighbouring P", "isotope": "17O", "quadrupole_coupling_size_MHz": 6.72, "highest_NQR_line_MHz": 2.01}, "O18": {"Vzz_1e21_V_per_m2": 10.0, "asymmetry": 0.18, "Vzz_axis": "towards a neighbouring P", "isotope": "17O", "quadrupole_coupling_size_MHz": 6.19, "highest_NQR_line_MHz": 1.85}, "O19": {"Vzz_1e21_V_per_m2": 11.2, "asymmetry": 0.36, "Vzz_axis": "towards a neighbouring P", "isotope": "17O", "quadrupole_coupling_size_MHz": 6.95, "highest_NQR_line_MHz": 2.03}, "O20": {"Vzz_1e21_V_per_m2": 10.1, "asymmetry": 0.17, "Vzz_axis": "towards a neighbouring P", "isotope": "17O", "quadrupole_coupling_size_MHz": 6.27, "highest_NQR_line_MHz": 1.87}, "O21": {"Vzz_1e21_V_per_m2": 10.9, "asymmetry": 0.34, "Vzz_axis": "towards a neighbouring P", "isotope": "17O", "quadrupole_coupling_size_MHz": 6.75, "highest_NQR_line_MHz": 1.98}, "O22": {"Vzz_1e21_V_per_m2": 10.1, "asymmetry": 0.11, "Vzz_axis": "towards a neighbouring P", "isotope": "17O", "quadrupole_coupling_size_MHz": 6.27, "highest_NQR_line_MHz": 1.88}, "O23": {"Vzz_1e21_V_per_m2": 9.82, "asymmetry": 0.1, "Vzz_axis": "towards a neighbouring P", "isotope": "17O", "quadrupole_coupling_size_MHz": 6.08, "highest_NQR_line_MHz": 1.82}, "O24": {"Vzz_1e21_V_per_m2": 10.8, "asymmetry": 0.21, "Vzz_axis": "towards a neighbouring P", "isotope": "17O", "quadrupole_coupling_size_MHz": 6.68, "highest_NQR_line_MHz": 1.99}}}, "ground_state": {"method": "r²SCAN+U", "program": "dft", "energy_above_hull_meV_per_atom": 4, "magnetic_order": "ferrimagnetic", "kind_of_order_is_decided_in_this_method": false}, "notes_on_the_results": {"notes": ["By Löwdin's projections, O19's p orbital along the axis of Vzz holds 1.53 electrons, and the two across it 1.78 each on average; O3's p orbital along the axis of Vzz holds 1.53 electrons, and the two across it 1.79 each on average; O6's p orbital along the axis of Vzz holds 1.53 electrons, and the two across it 1.78 each on average. These counts move charge from anions to cations, so they compare only between sites with like neighbours, and to about 0.03 electron. In our tests such counts followed large changes of a gradient, but not always those of about 10%.", "Where the asymmetry is near 1, Vzz's sign and axis say little.", "The remaining notes are on the crystal's structure and ground state.", "The crystal's relaxation began in space group R3 with 34 atoms in the primitive cell, and didn't keep that symmetry.", "The magnetic order is undecided, since the lowest states are too close to rank with confidence.", "The electrons with a U may settle in several states, and this is the lowest that a search found in this cell."]}, "run_times": {"this_property": ["r²SCAN+U single point with electric field gradients (68 atoms, 60 k-points, spin-polarised): 12 min on 16 vCPUs (AMD EPYC).", "r²SCAN+U single point (68 atoms, 60 k-points, spin-polarised): 17 min on 16 vCPUs (AMD EPYC).", "Together these used 7.8 vCPU-hours."]}}